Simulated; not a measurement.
{"formula": "NiAuZn3", "space_group": "P2_1/m", "property": "relaxed structure and formation energy", "method": {"name": "r²SCAN", "program": "dft", "known_error": "On alloys and other crystals with few anions or none in our tests, it missed measured formation enthalpies by 0.05 eV per atom and volumes by 1.5% on average. Its competing phases and elements may have used any of our builds. Put on one zero, their energies agreed within 0.13 meV per atom in nine of ten, but about one magnetic run in fifty ended in another state."}, "notes": ["A learned potential took the relaxation's first steps, and DFT finished it. No distortion of lower symmetry was looked for, except any that an order of spins or orbitals brings, so the crystal may be unstable against one.", "The values with spin–orbit coupling rest on a further run, with no atom moved. All the others leave it out.", "The hull is built from a list of measured and predicted phases of these elements, in the same method. Most of those were relaxed by a learned potential and then loosely by DFT, which in a few left the potential's cell as it was.", "In our tests the cohesive energies of 22 transition metals missed by 0.4 eV per atom on average, and a compound carries its elements' errors in proportion.", "The states at the Fermi level are averaged over about 0.1 eV.", "A label such as Zn1 counts that element's sites, in the structure's order.", "The formation energy is relative to ferromagnetic fcc Ni, fcc Au and hcp Zn.", "Our list of phases has no other structure of this formula, so none was compared."], "values": {"formation_energy_eV_per_atom": -0.165, "energy_above_hull_meV_per_atom": 60, "cohesive_energy_eV_per_atom": 2.66, "band_gap_eV": 0.0, "states_at_fermi_level_per_eV_per_atom": 0.28, "unenhanced_sommerfeld_coefficient_mJ_per_K2_per_mol_of_atoms": 0.67, "density_g_per_cm3": 10.91, "volume_Å3_per_atom": 13.75, "magnetic_order": "none", "formation_energy_with_spin_orbit_eV_per_atom": -0.173, "band_gap_with_spin_orbit_eV": 0.0, "states_at_fermi_level_with_spin_orbit_per_eV_per_atom": 0.29, "dimensions_of_bonding": 3, "is_polar": false, "nearest_neighbours_Å": {"Ni–Zn": 2.55, "Au–Zn": 2.61}, "neighbours": {"Ni": "9 Zn at 2.55 to 2.88 Å and 3 Au (2 at 2.88 and 1 at 3.00 Å) [cuboctahedron]", "Au": "7 Zn at 2.61 to 2.77 Å, 2 Au at 2.79 Å and 3 Ni (2 at 2.88 and 1 at 3.00 Å) [cuboctahedron]", "Zn1": "3 Ni (2 at 2.55 and 1 at 2.88 Å), 6 Zn at 2.58 to 2.94 Å and 3 Au (2 at 2.61 and 1 at 2.62 Å) [cuboctahedron]", "Zn2": "3 Ni (2 at 2.57 and 1 at 2.62 Å), 6 Zn at 2.64 to 2.94 Å and 3 Au (1 at 2.73 and 2 at 2.77 Å) [cuboctahedron]", "Zn3": "3 Ni (2 at 2.55 and 1 at 2.63 Å), 8 Zn at 2.58 to 2.78 Å and 1 Au at 2.67 Å [cuboctahedron]"}, "shortest_distances_of_other_pairs_Å": {"Ni–Ni": 3.71}, "lowest_mixture_of_other_formulas": [{"formula": "AuZn", "space_group": "P2_13", "share_of_atoms": 0.4, "formation_energy_eV_per_atom": -0.232, "structure_is_by_analogy": true}, {"formula": "Ni16Zn53", "space_group": "Cmce", "share_of_atoms": 0.373, "formation_energy_eV_per_atom": -0.201, "structure_is_from": "the Materials Project"}, {"formula": "NiZn", "space_group": "P4/mmm", "share_of_atoms": 0.227, "formation_energy_eV_per_atom": -0.254, "structure_is_from": "the Materials Project"}], "energy_above_that_mixture_meV_per_atom": 60}, "structure": {"cell": {"a": 5.959, "b": 3.708, "c": 6.24, "beta": 93.87}, "sites": [["Ni", "2e", 0.237, 0.25, 0.2781], ["Au", "2e", 0.6685, 0.25, 0.0573], ["Zn", "2e", 0.0339, 0.25, 0.8465], ["Zn", "2e", 0.4693, 0.25, 0.6499], ["Zn", "2e", 0.8518, 0.25, 0.459]], "relaxed_in": "r²SCAN", "before_relaxation": {"source": "a calculated one from the Alexandria database", "space_group": "P2_1/m", "cell": {"a": 6.111, "b": 3.741, "c": 6.301, "beta": 93.48}, "sites": [["Ni", "2e", 0.2369, 0.25, 0.2776], ["Au", "2e", 0.6677, 0.25, 0.0556], ["Zn", "2e", 0.0348, 0.25, 0.8473], ["Zn", "2e", 0.469, 0.25, 0.6499], ["Zn", "2e", 0.8519, 0.25, 0.4587]]}}, "notes_on_the_results": {"notes": ["The AuZn in the mixture lies 10 meV per atom below a measured form, which is in space group Pm-3m (COD 1510322).", "No lower state came from starting with parallel or opposed spins."]}, "run_times": {"relaxation_and_ground_state": ["The learned potential PET-OMat, first guess at the structure, which DFT may not use (10 atoms): 6 s on 4 vCPUs (AMD EPYC).", "r²SCAN single point, 4 runs (10 atoms): from 14 s (240 k-points, light settings) to 31 s (72 k-points, spin-polarised) on 4 vCPUs (Intel Xeon), summing to 75 s.", "r²SCAN single point, 9 runs: from 10 s (10 atoms, 240 k-points, spin-polarised, light settings) to 46 s (20 atoms, 120 k-points, spin-polarised, light settings) on 16 vCPUs, summing to 3.3 min.", "r²SCAN relaxation (10 atoms, 280 k-points, 5 steps): 14 s on 16 vCPUs (Intel Xeon).", "r²SCAN single point with band energies (10 atoms, 336 k-points, bands at 438 k-points): 31 s on 16 vCPUs (Intel Xeon).", "r²SCAN single point with density of states (10 atoms, 128 k-points, 1,024-point k-mesh for the density of states): 11 s on 16 vCPUs (Intel Xeon).", "r²SCAN+SOC single point with density of states (10 atoms, 128 k-points, 1,024-point k-mesh for the density of states): 53 s on 16 vCPUs (Intel Xeon).", "Together these used 87 vCPU-minutes."]}}